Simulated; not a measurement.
{"title": "Diffusion of Pd through ZrC, by C vacancies", "series": ["Guests in ZrC, on the C site", "Pd in conducting carbides, on a non-metal's site"], "method": "Plane-wave PAW DFT in our DFT code, in a neutral periodic cell of the ideal crystal, of fixed size, at 0 K, with no zero-point energy or spin–orbit coupling. The learned potential PET-OMat-S 1.0 proposed starting structures, and gives none of the values. r²SCAN relaxed them with quicker settings: a 2×2×2 k-mesh, a smearing of 0.2 eV, coarser grids, larger cores for a host's late metals, and plane waves that fade out around 390 eV. r²SCAN's energies are single points at those structures, on a 5×5×5 mesh (interpolated from a coarser one) with that cutoff at 390 eV and a search for lower electronic and magnetic states, and are extrapolated from a smearing of 0.1 eV to none. PBEsol, RPBE and optB86b-vdW gave single points on the coarse mesh, with spin only where r²SCAN has moments and with those structures stretched to each one's own lattice, and take r²SCAN's correction for the mesh.", "search": "The potential found 7 forms and tried 53 paths between them. r²SCAN then made 9 relaxations, screened the saddles that could matter by single points, and made 3 climbing-image elastic bands, from bent starts. No saddle's vibrations were calculated. The search allows one vacancy, within 6.0 Å of the guest, and at most one host atom on a wrong site, so it leaves out clusters of vacancies. This is diffusion through the perfect lattice, while in a real film grain boundaries are often much faster.", "definitions": "The migration barrier is the highest saddle of the lowest path found on which the guest can travel without end, over the defect's lowest form. The pair has to travel as a whole, so the vacancy must also get round the guest, or leave it and come back. A binding energy is positive where the two attract. The activation energies are the highest saddle over the lone guest on its site, with and without the cost of making the vacancy, and hold at low temperature while few guests are paired. But where a vacancy costs less than the binding energy, most guests on these sites are paired in equilibrium, so the one with equilibrium vacancies counts from the pair, and equals the migration barrier. Clusters aren't allowed for. A guest that prefers another sort of site has to pay that difference too. A removed host atom goes to a reservoir at either of two limits. Each is where the host meets that pure element (hexagonal close-packed Zr; diamond) or, if that comes first, where the other element's vacancies cost nothing. Each method has its own limits, which are named as in r²SCAN. These are outer bounds, which ignore antisites, the host's other compounds and any that the guest would form. A relaxation volume is by how much the defect would swell a free crystal, and directions are on the conventional cell's three axes.", "known_errors": "Against measurements, the main method's activation energies with equilibrium vacancies, taken at a pure element's chemical potential or midway between the two and not at these records' narrower limits, were 51% off on average (2.25 eV, and at worst 101% too high, for Mo in MoSi₂) for 10 cases in TiC, ZrC, NbC, NiAl, MoSi₂, TiSi₂, CoSi₂ and TiN, and 9 were too high. That misses our mark for the values. The other functionals erred alike. The cell's size and the search's limits explain a part. The rest, which wasn't tested, is probably that real samples are off stoichiometry, and diffuse by clusters of defects or along boundaries. So diffusion in a real film may be many decades faster. The barrier wasn't checked apart from the other terms. In tests, a final mesh 1.6 times as dense moved 9 barriers by 0.01 eV on average (0.4% of their size, and 0.03 eV at most), and 21 vacancies' formation energies by 0.03 eV on average (1.4% of their size, and 0.13 eV at most). Cells of twice the size moved 14 barriers by 0.09 eV on average (3.0% of their size, and 0.39 eV at most), and 12 vacancies' formation energies by 0.07 eV on average (2.3% of their size, and 0.29 eV at most). VASP in our DFT code's place moved 7 barriers by 0.01 eV on average (0.3% of their size, and 0.02 eV at most), and 4 vacancies' formation energies by 0.01 eV on average (0.3% of their size, and 0.02 eV at most). The search can miss a lower path or form. Of 53 routes that a test searched again, twice as hard and with other potentials, 4 ended with a saddle or a resting form over 0.1 eV lower, and 2 with one that much higher, by up to 23% of the barrier. Binding energies are less sure in proportion. The denser mesh moved 7 of them by 0.03 eV on average (9% of their size, and 0.06 eV at most), and the larger cells moved 10 by 0.04 eV (10%, and 0.14 eV at most).", "host": {"name": "ZrC", "structure": "rock salt", "space_group": "Fm-3m (225)", "r²SCAN lattice constants, Å": [4.712, 4.712, 4.712], "r²SCAN bulk modulus, GPa": 230, "supercell": "128 sites, at least 13.33 Å from their images", "formation energy, eV per atom": {"r²SCAN": -1.06, "PBEsol": -0.93, "RPBE": -0.92, "optB86b-vdW": -0.99}, "r²SCAN mean Bader charges, e": {"Zr": 2.0, "C": -2.0}, "r²SCAN chemical potentials, in eV from the pure elements'": {"Zr-rich (where C vacancies cost nothing)": {"Zr": -0.98, "C": -1.14}, "C-rich": {"Zr": -2.13, "C": 0.0}}}, "values": {"migration barrier, eV": {"r²SCAN": 3.23, "PBEsol": 3.05, "RPBE": 2.93, "optB86b-vdW": 3.18}, "vacancy's formation energy, eV": {"against pure C": {"r²SCAN": 1.14, "PBEsol": 0.97, "RPBE": 0.88, "optB86b-vdW": 1.19}, "Zr-rich (where C vacancies cost nothing)": {"r²SCAN": 0.0, "PBEsol": 0.0, "RPBE": 0.0, "optB86b-vdW": 0.0}, "C-rich": {"r²SCAN": 1.14, "PBEsol": 0.97, "RPBE": 0.88, "optB86b-vdW": 1.19}}, "activation energy with equilibrium vacancies, eV": {"Zr-rich (where C vacancies cost nothing)": {"r²SCAN": 3.23, "PBEsol": 3.05, "RPBE": 2.93, "optB86b-vdW": 3.18}, "C-rich": {"r²SCAN": 4.23, "PBEsol": 3.83, "RPBE": 3.64, "optB86b-vdW": 4.19}}, "binding energy of the lowest pair, eV": {"r²SCAN": 0.14, "PBEsol": 0.19, "RPBE": 0.17, "optB86b-vdW": 0.17}, "activation energy at a fixed concentration of vacancies, eV": {"r²SCAN": 3.09, "PBEsol": 2.86, "RPBE": 2.76, "optB86b-vdW": 3.01}, "r²SCAN binding energy of a pair 5.77 Å apart, eV": 0.11, "the path's highest hop that moves the guest": {"in which": "the guest moves 3.08 Å", "its top over the lowest pair, eV": {"r²SCAN": 1.57, "PBEsol": 1.61, "RPBE": 1.5, "optB86b-vdW": 1.7}}, "directions": "That barrier is for travel in all three dimensions.", "agreement": "r²SCAN, PBEsol, RPBE and optB86b-vdW put the migration barrier from 2.93 to 3.23 eV, a spread of 9% of r²SCAN's value."}, "rates": {"about": "Each is log₁₀ of a rate in s⁻¹, as ν exp(−E/kT) with that functional's energy. ν is 17 THz, the frequency in a sine-shaped well of the limiting hop's r²SCAN height, length and mass. That leaves out the entropy and the number of equivalent hops, which can add two or more decades, and an error of 0.1 eV is 0.75 decades at 400 °C.", "one pair's passages over the highest saddle": {"100 °C": {"r²SCAN": -30.4, "PBEsol": -27.9, "RPBE": -26.3, "optB86b-vdW": -29.7}, "400 °C": {"r²SCAN": -11.0, "PBEsol": -9.6, "RPBE": -8.7, "optB86b-vdW": -10.6}, "800 °C": {"r²SCAN": -2.0, "PBEsol": -1.1, "RPBE": -0.5, "optB86b-vdW": -1.7}}}, "the lowest form, in r²SCAN": {"form": "The guest is on a site of C, 0.13 Å from its centre. Empty site: C (3.2 Å from the guest).", "guest's nearest atoms' distances, Å": {"Zr": [2.51, 2.51, 2.56, 2.56, 2.62, 2.62]}, "guest's moment, μB": 0.0, "relaxation volume, Å³": 15.7, "atoms around the guest (x y z from it, Å)": "Zr -0.01 2.50 -0.21; Zr -0.01 -0.21 2.50; Zr 2.55 -0.09 -0.09; Zr -2.56 -0.09 -0.09; Zr -0.01 -0.09 -2.62; Zr -0.01 -2.62 -0.09; C 2.34 2.27 -0.08; C 2.34 -0.08 2.28; C -2.35 2.28 -0.08; C -2.35 -0.08 2.28; C -0.01 2.30 -2.43; C -0.01 -2.43 2.30; C 2.36 -0.09 -2.45; C 2.36 -2.45 -0.09; C -2.36 -0.09 -2.44; C -2.36 -2.45 -0.08; C -0.01 -2.45 -2.45"}, "the highest saddle, in r²SCAN": {"on a hop in which": "an atom of C moves 2.16 Å", "that atom's nearest atoms' distances, Å": {"Zr": [2.14, 2.18, 2.24], "C": [2.16], "Pd": [2.18]}, "guest's nearest atoms' distances, Å": {"C": [2.18], "Zr": [2.52, 2.54, 2.56, 2.57, 2.61, 2.62]}, "guest's Bader charge, e": -1.05, "guest's Bader volume, Å³": 18.6, "guest's moment, μB": 0.0, "relaxation volume, Å³": 21.4, "atoms around the guest (x y z from it, Å)": "C 1.48 0.82 1.37; Zr -0.22 -0.07 2.51; Zr -0.10 2.53 -0.18; Zr -0.09 -2.56 -0.10; Zr 2.55 -0.08 -0.30; Zr -2.61 0.00 -0.09; Zr -0.09 -0.01 -2.62; C 2.23 2.29 -0.03; C -0.08 -2.33 2.29; C 2.28 -2.37 -0.09; C -2.45 0.01 2.29; C -2.43 2.35 -0.07; C -0.09 2.37 -2.42; C 2.29 -0.01 -2.50; C -2.45 -2.37 -0.09; C -0.08 -2.38 -2.46; C -2.46 -0.01 -2.47"}, "path": {"about": "Energies here are r²SCAN's with the quicker settings, over form A, which is the lowest with the final ones. These hops can be repeated without end, and each round advances the guest by 1.67 Å along [1 0 1] on average.", "forms": {"A": {"energy, eV": 0.0, "form": "The guest is on a site of C, 0.13 Å from its centre. Empty site: C (3.2 Å from the guest)."}, "B": {"energy, eV": 2.32, "form": "The guest is on a site of C, 0.05 Å from its centre. Empty or shared sites: C (3.3 Å from the guest), C (3.3 Å from the guest). An atom of C (2.1 Å from the guest) lies off the sites, 1.47 Å from an atom of C."}}, "hops": [{"from": "A", "to": "B", "in which": "an atom of C moves 2.16 Å", "top, eV": 3.17}, {"from": "B", "to": "A", "in which": "an atom of C moves 2.16 Å", "top, eV": 3.17}, {"from": "A", "to": "A", "in which": "the guest moves 3.08 Å", "top, eV": 1.51}]}, "run_times": ["r²SCAN relaxation of the perfect supercell, in our DFT code (128 atoms): 56 s on 16 vCPUs (AMD EPYC).", "r²SCAN single points at the full cutoff, on the fine mesh with a search for lower electronic states, and on the coarse mesh, in our DFT code, 2 runs (127 to 128 atoms): 650 to 667 s each on 16 vCPUs (AMD EPYC).", "single points in PBEsol, RPBE, optB86b-vdW, in our DFT code, 2 runs (127 to 128 atoms): 83 to 88 s each on 8 vCPUs (AMD EPYC).", "relaxations of a reference crystal or molecule in each functional, in our DFT code, 8 runs (1 to 8 atoms): 4 to 13 s each on 8 vCPUs (AMD EPYC, Intel Xeon).", "a search for forms and paths with the learned potential PET-OMat-S 1.0, which only proposes structures (127 atoms): 527 s on 8 vCPUs (Intel Xeon).", "a stretch of the search for the lowest path, which is many r²SCAN relaxations and elastic bands, in our DFT code (127 atoms): 86 s on one H100.", "r²SCAN single points at the full cutoff, on the fine mesh with a search for lower electronic states, and on the coarse mesh, in our DFT code, 5 runs (127 to 128 atoms): 26 to 45 s each on one H100.", "single points in PBEsol, RPBE, optB86b-vdW, in our DFT code, 2 runs (127 to 128 atoms): 10 to 22 s each on one H100.", "a search for single sites' forms with the learned potential PET-OMat-S 1.0, which only proposes structures, 2 runs (127 to 128 atoms): 62 to 507 s each on 4 vCPUs (AMD EPYC).", "r²SCAN relaxations of one site, in our DFT code, 2 runs (127 to 128 atoms): 49 to 92 s each on 8 vCPUs (AMD EPYC, AMD EPYC 9755)."]}